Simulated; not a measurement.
{"material": "amorphous B₃₉N₂₇H₂₃Si₁₁ at 2.801 g/cm³", "nominal_atomic_percent": {"B": 39.0, "H": 23.0, "N": 27.0, "Si": 11.0}, "how_its_cells_were_made": "Learned potentials (NEPs) cooled 6 melts of about 120 atoms (starting temperature 3600 to 4000 K) at 8.3 to 130 K/ps, at the stated density. Of several coolings of each, the amorphous one of lowest energy was annealed by the learned potential PET-MAD. The amorphous ones were 6 from NEP89. VASP, in r²SCAN+rVV10 without spin, then relaxed each glass's atoms at 0 K. Springs hindered gas molecules from forming while it was hot, and where there is Si they also hinder any O from bonding to C or H. The density is an input. So fast a quench leaves far more dangling bonds than a real film has, and the composition may really crystallise or unmix.", "cell": "Number 6 of 6. One cell's values scatter about the glass's.", "atoms_in_the_cell": {"B": 47, "H": 28, "N": 33, "Si": 13}, "structure": {"method": "A learned potential's quench, last relaxed in r²SCAN+rVV10 by our DFT code.", "cubic_cell_side_angstrom": 9.316, "positions_angstrom": {"B": [[6.19, 7.72, 4.41], [3.4, 5.45, 0.34], [3.57, 1.9, 4.31], [8.4, 7.82, 3.46], [0.62, 2.44, 3.99], [7.39, 5.63, 3.78], [9.01, 5.71, 7.89], [2.24, 0.36, 6.97], [2.84, 4.67, 4.73], [4.1, 3.46, 2.37], [8.71, 2.41, 1.14], [5.78, 5.84, 0.63], [1.33, 3.71, 4.93], [7.49, 8.3, 8.38], [6.21, 1.99, 1.99], [2.99, 5.1, 6.38], [1.78, 1.6, 3.1], [0.72, 2.72, 2.24], [6.0, 6.98, 6.76], [3.93, 4.88, 3.34], [7.31, 4.73, 6.3], [0.34, 3.93, 3.39], [6.27, 0.15, 6.28], [8.89, 9.3, 1.02], [4.09, 3.44, 4.13], [1.32, 5.16, 4.0], [8.09, 8.66, 5.94], [7.96, 2.1, 5.91], [4.88, 1.2, 3.6], [5.08, 4.9, 7.46], [7.29, 0.74, 3.93], [9.03, 6.51, 5.5], [2.46, 2.82, 1.76], [0.67, 7.71, 7.42], [2.02, 2.04, 4.84], [7.57, 3.9, 8.99], [2.98, 7.42, 2.8], [3.04, 4.63, 1.8], [0.07, 3.44, 7.54], [6.85, 1.32, 9.12], [6.35, 3.32, 4.17], [6.28, 4.48, 1.91], [2.02, 9.19, 0.07], [1.23, 4.92, 9.15], [3.87, 2.13, 7.15], [1.3, 4.79, 2.24], [2.56, 5.79, 3.13]], "H": [[6.32, 6.5, 4.19], [8.57, 6.36, 8.79], [3.0, 2.71, 6.59], [0.96, 5.66, 8.24], [4.92, 2.32, 6.56], [3.81, 6.72, 5.16], [9.3, 8.35, 2.84], [5.27, 3.74, 7.33], [6.22, 2.91, 6.21], [4.87, 5.54, 3.53], [8.53, 4.1, 3.3], [2.34, 4.49, 7.12], [8.71, 4.68, 4.85], [0.79, 6.09, 4.6], [4.13, 4.64, 6.59], [0.63, 1.39, 6.09], [5.02, 0.02, 3.42], [0.73, 3.97, 5.96], [5.15, 3.61, 4.76], [1.02, 7.56, 8.55], [8.97, 2.07, 4.63], [8.6, 3.5, 0.43], [7.67, 2.5, 1.85], [5.36, 5.39, 1.82], [2.47, 5.55, 8.81], [8.53, 0.35, 2.07], [7.05, 7.24, 8.02], [8.34, 1.01, 3.48]], "N": [[8.98, 7.92, 4.93], [4.8, 5.09, 8.99], [1.63, 0.86, 8.32], [8.07, 5.43, 5.15], [6.69, 7.99, 5.88], [7.14, 5.08, 0.69], [8.28, 4.46, 7.65], [7.97, 8.08, 0.57], [3.68, 0.62, 7.02], [6.15, 5.57, 6.72], [3.87, 2.42, 8.61], [6.72, 4.43, 3.3], [6.66, 2.77, 8.72], [7.5, 0.75, 5.5], [1.93, 8.16, 6.61], [3.37, 8.67, 0.01], [6.26, 1.87, 3.5], [5.42, 3.25, 1.58], [1.48, 0.93, 5.76], [4.73, 7.49, 7.32], [8.89, 2.2, 6.98], [6.38, 0.16, 8.03], [8.14, 6.48, 2.85], [7.01, 3.27, 5.63], [6.2, 0.83, 1.11], [1.14, 3.55, 8.5], [0.63, 5.41, 1.07], [8.45, 1.24, 0.17], [8.71, 8.73, 7.4], [5.52, 7.3, 0.93], [7.01, 8.58, 3.39], [0.12, 6.51, 6.82], [1.04, 8.98, 1.05]], "Si": [[1.7, 8.88, 2.66], [4.44, 0.45, 5.47], [8.46, 6.25, 1.17], [6.57, 8.51, 1.59], [9.24, 0.95, 8.04], [4.19, 7.87, 4.24], [3.52, 1.16, 2.19], [2.28, 2.45, 9.15], [3.74, 7.3, 1.04], [4.61, 8.96, 8.17], [1.32, 8.69, 4.93], [5.13, 3.35, 9.15], [3.26, 6.96, 6.62]]}}, "density": {"method": "It's an input.", "g_per_cm3": 2.8}, "pressure": {"method": "The static pressure at that density, in r²SCAN+rVV10 by our DFT code.", "known_error": "It was within 1.5 GPa of VASP's in 19 films. It depends on the quench, and isn't a prediction of a deposited film's stress.", "caution": "Some of these results are doubtful; see the notes after them.", "gpa": 13.8, "notes_on_the_results": {"caution": ["At this density the quenched network is strongly compressed, so the values below aren't those of a film that is free of stress."]}}, "thermal_conductivity": {"method": "Calculated by the harmonic theory of Allen and Feldman, in r²SCAN+rVV10 without spin, by our plane-wave PAW DFT code. That relaxed the cell's atoms again at its volume, to 0.003 eV/Å, and found its force constants by perturbation theory, at 500 eV and the k-point (¼, ¼, ¼). They were interpolated to 4×4×4 wavevectors, with the long-ranged forces of the Born charges. A mode's diffusivity sums its couplings to the others by the heat flux, and we gave that sum's delta function a Gaussian's standard deviation of 2.2 meV, which is four spacings of the lower half of the modes. The modes have Bose–Einstein statistics, and the structure is frozen at every temperature. Anharmonicity, the long free paths of sound waves, any electrons' heat and a film's interfaces are left out.", "known_error": "It failed its check, and can read far too low. For 17 films of silicon nitride, silicon and carbon at room temperature, it gave a median 0.7 of the measured value, and 0.4 to 1.0 for eight in ten. It told them apart no better than one constant does. Hydrogenated silicon came out at a third of the measured value, and a bulk diamond-like carbon at under a tenth. Three carbon films read 0.8 to 1.5 at room temperature, and 0.4 to 0.9 at 100 K.", "cautions": ["Some of these results are doubtful; see the notes after them."], "at_300_k_w_per_m_k": 1.38, "along_x_y_and_z_at_300_k_w_per_m_k": [1.29, 1.45, 1.39], "by_temperature_w_per_m_k": {"100 K": 0.423, "150 K": 0.726, "200 K": 0.988, "250 K": 1.2, "300 K": 1.38, "400 K": 1.63, "500 K": 1.78, "600 K": 1.89}, "notes_on_the_results": {"cautions": ["In this cell, halving or doubling the Gaussian changes the value at 300 K by 11%.", "In this cell, halving or doubling the Gaussian changes the value at 100 K by 30%."]}}, "dielectric_response": {"method": "Perturbation theory in r²SCAN+rVV10 by our DFT code, on a shifted 2×2×2 mesh, with the ions' part from the harmonic modes at Γ. One soft mode can dominate that part in a cell.", "known_error": "These weren't checked against measurements, and defect levels in a quenched cell's gap can inflate them. In 16 cells the electronic constant was a median 7% above that of a method in VASP, and the static one 11%.", "electronic_dielectric_constant": 6.87, "static_dielectric_constant": 11.5, "mean_born_charges_e": {"B": 1.17, "H": -0.35, "N": -2.46, "Si": 2.78}}, "run_times": ["r²SCAN+rVV10 relaxation, perturbation theory with a field and Allen–Feldman sums in our DFT code (121 atoms): 515 s on 16 vCPUs (AMD EPYC)."]}